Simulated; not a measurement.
{"material": "amorphous Sb₁₁Se₈₉", "family": "selector and phase-change alloys", "design": {"base": "Se", "second": "Sb", "second_percent": 11, "third": null, "third_percent": 0, "fourth": null, "fourth_percent": 0}, "nominal_atomic_percent": {"Sb": 11.0, "Se": 89.0}, "method": "One cell of this glass, which learned potentials quenched from the melt and DFT then relaxed. One cell's values scatter about the glass's. The melts were cooled under a load, which was chosen to bring six trial glasses near their measured densities. So fast a quench leaves more disorder than a real glass has, and the composition may really crystallise or unmix. VASP then calculated the cells in r²SCAN+rVV10 at one k-point, without spin. A cell counts as relaxed if no force is over 0.15 eV/Å. A learned potential proposes how the ions follow a strain or a field, and directions in which it slides are pinned. That can leave one cell's modulus a fifth too high. The moduli are Voigt's averages, an upper bound. Neighbours are counted within 0.4 Å of the sum of their covalent radii but not across four-membered rings, and their means are over the atoms. The mean bond length averages each kind of bond's median. The formation energy is from the elements' crystals and molecules, whose runs had their own cutoff and k-meshes, with no correction. The electrons' responses are plain r²SCAN's. The spectrum is of independent electrons on a finer mesh, with the empty bands raised by HSE06's shift. Tauc's line is fitted where α is 100,000 to 400,000 per cm. The index is at 1550 nm, from that spectrum alone. The index leaves out the defects' absorption, below the Tauc gap or under 0.25 eV in r²SCAN. A nearly gapless cell's index can be a fifth from the others'.", "check_against_measurements": {"summary": "Against measurements on chalcogenide films and glasses, this method's mean error, and its root-mean-square error in a change, were: density 3% low and 4% (32 cases, and 1 with no value); Young's modulus 14% low and 20% (32 cases); index 7% high and 11% (18 cases); dielectric constant κ 4% high and 24% (8 cases, and 2 with no value); Tauc gap 22% low and 29% (27 cases). Over amorphous materials of all sorts, they were 1% high and 2% for 50 bond lengths, and 1% high and 13% for 53 coordination numbers. Between like materials the Tauc gap did no better than predicting no change. There were too few cases to judge dielectric constant κ. No formation energy or thermal conductivity was compared.", "properties": {"density": {"bar": "met", "least_change_taken_as_resolved": "10%"}, "Young's modulus": {"bar": "missed, with an error in a change of 20%, against a bar of 13% and 44% for predicting no change", "least_change_taken_as_resolved": "22%"}, "refractive index": {"bar": "missed, with an error in a change of 11%, against a bar of 3.5% and 22% for predicting no change", "least_change_taken_as_resolved": "13%"}, "mean bond length": {"bar": "missed, with an error in a change of 2.7% among films, against a bar of 2% and 22% for predicting no change", "least_change_taken_as_resolved": "4%"}, "mean coordination number": {"bar": "missed, with an error in a change of 13% (15% among films), against a bar of 10% and 69% for predicting no change", "least_change_taken_as_resolved": "17%"}}, "failed": {"Tauc gap, between like materials": "an error in a change of 29%, against a bar of 9% and 24% for predicting no change"}}, "atoms_in_the_cell": {"Sb": 12, "Se": 91}, "density_g_per_cm3": 4.538, "youngs_modulus_gpa": 11.816, "mean_bond_length_angstrom": 2.452, "formation_energy_ev_per_atom": 0.027, "bulk_modulus_gpa": 11.396, "shear_modulus_gpa": 4.451, "failures": [], "structure_from_the_learned_potential": {"cubic_cell_side_angstrom": 14.625, "positions_angstrom": {"Sb": [[5.751, 1.557, 12.109], [0.712, 6.74, 1.999], [5.638, 9.408, 5.561], [9.79, 7.621, 3.958], [2.199, 0.367, 11.603], [5.26, 14.12, 9.208], [13.957, 4.738, 13.546], [11.147, 10.457, 7.226], [11.295, 11.537, 2.621], [10.522, 1.173, 11.536], [10.59, 5.567, 0.961], [1.989, 9.125, 6.503]], "Se": [[3.348, 9.601, 4.368], [7.736, 7.055, 10.351], [9.063, 0.435, 13.638], [5.634, 0.116, 6.684], [9.746, 12.67, 7.094], [3.327, 6.633, 1.67], [7.081, 2.223, 2.994], [0.455, 4.818, 9.148], [0.936, 6.176, 4.552], [8.737, 1.255, 9.643], [5.657, 3.009, 14.252], [8.36, 5.354, 3.532], [11.434, 5.563, 9.125], [5.149, 2.935, 4.169], [10.196, 10.811, 10.248], [14.543, 8.451, 12.823], [2.353, 11.08, 12.293], [6.505, 8.741, 9.302], [9.845, 8.736, 1.119], [9.98, 6.929, 6.643], [13.372, 13.177, 2.806], [8.6, 11.291, 13.421], [11.841, 6.18, 3.209], [14.13, 12.972, 14.442], [12.785, 7.106, 7.825], [10.848, 0.774, 2.542], [4.301, 11.724, 8.924], [12.963, 13.75, 7.401], [1.258, 6.489, 13.023], [10.986, 3.677, 5.3], [10.94, 8.777, 11.2], [3.323, 2.99, 2.713], [1.068, 9.497, 11.096], [4.949, 6.35, 13.229], [11.793, 9.996, 4.66], [8.107, 10.348, 0.872], [11.624, 3.145, 0.268], [0.419, 4.26, 1.326], [8.979, 9.011, 7.211], [1.778, 2.749, 6.212], [13.128, 4.385, 10.43], [11.824, 12.397, 10.865], [4.261, 8.541, 13.24], [0.311, 10.402, 1.228], [1.137, 11.587, 6.653], [7.328, 14.535, 3.117], [14.452, 2.604, 4.984], [12.285, 6.685, 13.955], [9.988, 1.671, 6.091], [13.428, 12.211, 9.185], [6.678, 8.527, 3.345], [4.229, 8.429, 9.92], [12.696, 2.319, 2.167], [0.251, 1.512, 9.317], [13.003, 4.056, 6.323], [1.975, 11.903, 8.849], [0.667, 12.712, 12.298], [7.001, 6.623, 14.371], [6.549, 11.686, 4.668], [2.77, 3.629, 13.312], [10.581, 3.682, 11.855], [6.188, 3.079, 8.372], [0.791, 1.703, 13.396], [8.018, 3.143, 14.394], [1.714, 0.856, 7.648], [4.734, 13.034, 5.387], [14.578, 8.244, 5.169], [0.476, 11.635, 3.222], [0.137, 7.161, 9.123], [7.636, 11.85, 7.687], [6.35, 13.614, 1.181], [7.323, 12.637, 9.898], [3.595, 2.925, 11.237], [12.533, 9.791, 1.147], [10.203, 12.949, 13.819], [2.718, 14.398, 1.155], [4.408, 6.22, 6.988], [3.819, 8.777, 1.009], [11.216, 0.159, 4.734], [13.382, 0.251, 13.279], [6.778, 6.218, 7.021], [4.301, 14.121, 12.859], [8.901, 8.092, 12.13], [3.93, 6.191, 9.287], [6.145, 6.241, 3.396], [4.254, 12.757, 1.778], [7.85, 3.418, 9.997], [2.184, 0.963, 3.09], [12.647, 1.148, 8.446], [7.264, 3.986, 6.473], [8.404, 5.149, 13.149]]}}, "structure_relaxed_by_dft": {"cubic_cell_side_angstrom": 14.681, "positions_angstrom": {"Sb": [[5.905, 1.847, 12.218], [0.464, 6.945, 2.257], [5.682, 9.307, 5.187], [9.776, 7.723, 4.225], [2.294, 0.544, 11.62], [5.419, 14.106, 9.223], [13.853, 4.879, 13.789], [11.115, 10.42, 7.23], [11.311, 11.584, 2.74], [10.274, 0.831, 11.487], [10.526, 6.014, 1.001], [2.238, 9.195, 6.609]], "Se": [[3.27, 9.663, 4.292], [7.695, 6.995, 10.248], [9.148, 0.268, 13.836], [5.662, 14.622, 6.628], [9.746, 12.648, 6.928], [3.005, 6.727, 1.342], [7.108, 2.094, 2.927], [0.591, 4.808, 9.511], [0.858, 6.254, 4.724], [8.308, 0.967, 9.683], [5.7, 3.321, 14.331], [8.447, 5.373, 3.446], [11.618, 5.491, 9.394], [5.111, 2.783, 3.996], [10.293, 10.976, 10.234], [0.47, 8.523, 13.472], [2.439, 11.513, 12.654], [6.254, 8.654, 9.397], [10.04, 9.015, 1.37], [10.076, 6.975, 6.777], [13.231, 13.378, 3.263], [8.897, 11.171, 13.367], [11.818, 6.361, 3.264], [14.056, 13.729, 14.579], [13.034, 7.051, 8.222], [10.647, 0.923, 2.563], [4.41, 11.717, 9.097], [13.14, 13.444, 7.414], [1.387, 6.41, 12.935], [10.979, 3.861, 5.484], [10.893, 8.734, 10.771], [3.258, 2.622, 2.572], [1.334, 9.729, 11.626], [5.209, 6.432, 13.529], [11.851, 9.919, 4.708], [8.167, 10.289, 0.725], [11.426, 3.468, 0.314], [0.265, 4.491, 1.519], [8.915, 9.039, 7.258], [1.695, 2.615, 6.124], [13.25, 4.147, 10.554], [12.148, 12.277, 10.909], [4.584, 8.652, 13.389], [0.416, 11.047, 1.476], [1.326, 11.626, 6.862], [7.321, 14.448, 3.031], [14.395, 2.484, 4.946], [12.426, 7.02, 14.118], [9.815, 1.897, 6.174], [13.663, 11.847, 9.207], [6.452, 8.407, 2.862], [4.053, 8.002, 9.931], [12.453, 2.528, 2.186], [0.198, 1.373, 9.231], [13.049, 3.871, 6.461], [2.08, 11.989, 9.087], [0.659, 13.098, 12.577], [7.399, 6.7, 14.438], [6.605, 11.666, 4.524], [2.87, 3.841, 13.105], [10.474, 3.338, 11.643], [6.206, 3.029, 8.092], [0.772, 2.141, 13.098], [8.072, 3.216, 14.54], [1.662, 0.721, 7.561], [4.749, 12.861, 5.42], [0.039, 8.314, 5.539], [0.349, 11.917, 3.647], [0.166, 7.136, 9.705], [7.651, 11.826, 7.529], [6.401, 13.618, 1.025], [7.451, 12.541, 9.815], [3.791, 3.079, 11.075], [12.878, 10.149, 1.222], [10.371, 12.915, 13.947], [2.598, 13.964, 1.243], [4.462, 6.274, 6.594], [3.276, 8.917, 0.735], [11.004, 0.383, 4.796], [13.333, 0.69, 13.101], [6.836, 6.271, 6.846], [4.347, 14.545, 13.022], [8.972, 8.056, 11.932], [3.868, 5.92, 8.83], [6.204, 6.095, 3.216], [4.411, 12.537, 1.66], [7.87, 3.314, 9.783], [2.233, 0.573, 3.15], [12.656, 0.731, 8.43], [7.31, 4.042, 6.267], [8.629, 5.072, 13.149]]}}, "run_times": ["melt and quench on a learned NEP in LAMMPS, and an anneal on PET-MAD-S 1.6, 6 runs (97 to 104 atoms): 907 to 1,005 s each on 4 vCPUs (AMD EPYC).", "r²SCAN+rVV10 relaxation in VASP, 6 runs (97 to 104 atoms): 806 to 1,634 s each on 16 vCPUs (AMD EPYC, Intel Xeon).", "r²SCAN response to a field in VASP, 2 runs (98 to 104 atoms): 1,649 to 3,476 s each on 16 vCPUs (AMD EPYC).", "r²SCAN+rVV10 force constants in VASP, 2 runs (98 to 104 atoms): 487 to 820 s each on 16 vCPUs (AMD EPYC, Intel Xeon).", "r²SCAN+rVV10 elastic constants in VASP, 6 runs (97 to 104 atoms): 788 to 1,791 s each on 16 vCPUs (AMD EPYC, Intel Xeon).", "HSE06 levels in VASP, 4 runs (97 to 104 atoms): 177 to 263 s each on 16 vCPUs (AMD EPYC, Intel Xeon).", "r²SCAN optical spectrum in VASP, 4 runs (97 to 104 atoms): 465 to 889 s each on 16 vCPUs (AMD EPYC, Intel Xeon).", "r²SCAN response to a field in VASP, with no result, 2 runs: 96 to 132 s each on 16 vCPUs (AMD EPYC)."]}